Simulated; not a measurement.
{"formula": "BaHBr", "space_group": "P4/nmm", "property": "refractive index and optical absorption", "method": {"name": "r²SCAN+rVV10 by independent particles, moved to HSE06's gap, without excitons, local fields, phonons or spin–orbit coupling", "program": "dft", "known_error": "In our tests on 54 crystals with direct gaps over 1.2 eV, it missed the refractive index measured below the gap by 3% on average, while Abbe numbers were about a quarter too high, and absorption near the edge was often only half the measured."}, "notes": ["The onsets rest on HSE06's gap, which is too narrow in such halides, and leave out excitons, which lower a real edge and so take back part of that error. In our tests on five, that gap lay from 1.5 eV under the measured edge of absorption to 0.3 above it.", "The remaining notes are on the crystal's structure and ground state.", "The gap in r²SCAN+rVV10 is typically 20 to 30% too narrow, by our tests."], "structure": {"origin_choice": 2, "cell": {"a": 4.52, "c": 7.32}, "sites": [["Ba", "2c", 0.25, 0.25, 0.1943], ["H", "2a", 0.75, 0.25, 0], ["Br", "2c", 0.25, 0.25, 0.6568]], "relaxed_in": "r²SCAN+rVV10", "starting_structure": "a measured one from the Crystallography Open Database"}, "values": {"refractive_index_at_long_wavelengths": 1.92, "electronic_permittivity": 3.67, "refractive_index_at_589_nm": 1.96, "birefringence_at_long_wavelengths": 0.007, "birefringence_at_589_nm": 0.006, "abbe_number": 29, "onset_of_direct_absorption_at_1_per_μm_eV": 5.08, "onset_above_band_gap_eV": 0.98, "onset_of_direct_absorption_at_10_per_μm_eV": 5.72, "direct_absorption_at_589_nm_per_μm": 0, "efficiency_of_an_ideal_solar_cell_0.5_μm_thick_by_direct_absorption_percent": 0.0}, "ground_state": {"method": "r²SCAN+rVV10", "program": "dft", "energy_above_hull_meV_per_atom": 0, "magnetic_order": "none"}, "notes_on_the_results": {"notes": ["Every transition is moved up by 0.67 eV, which makes the least direct gap 4.10 eV, as in HSE06. That is also its band gap.", "The transition across r²SCAN+rVV10's least direct gap, at Z, is forbidden or nearly so: its Kane energy 2|p|²/m is under 0.01 eV. The first transition at that point whose mean Kane energy is 1 eV or more lies 0.95 eV higher.", "Direct absorption that is under 1 per μm, but can still matter in a thick piece, begins at the least direct gap of 4.10 eV.", "Some polarisation reaches 1 per μm at 5.05 eV, and at 5.44 eV all of them do, a spread of 0.39 eV. By axis, it is first reached at 5.44 eV across c and 5.05 eV along c.", "Up to 11 eV, the mean ε₂, smoothed, has peaks of 5.8 at 6.2 eV and 5.8 at 7.6 eV."]}, "run_times": {"this_property": ["HSE06 single point (6 atoms, 32 k-points): 4 s on 16 vCPUs (AMD EPYC).", "r²SCAN+rVV10 single point with independent-particle optics, 2 runs (6 atoms, 108 k-points): 8 s (1 k-point for the optics, 23 empty bands) and 96 s (38 empty bands) on 4 vCPUs (AMD EPYC).", "Together these used 8.0 vCPU-minutes."]}}